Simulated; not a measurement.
{"material": "amorphous SiO₂/largely crystalline HfO₂ with an oxide layer of 75% W and 25% Mo", "family": "dipole layers between amorphous silica and largely crystalline hafnia", "design": {"dopant": "W", "codopant": "Mo", "share": 25}, "added_cations_1e14_per_cm2": {"Mo": 1.81, "W": 5.44}, "method": "Learned potentials made this structure. NEP89 quenched the two films, and PET-MAD relaxed them, and then, with every mass set to 25 u, melted the middle of the stack at 5000 K, held it at 3200 K for 4.5 ps, cooled it to 1400 K in 9 ps and then to 100 K, and relaxed it. r²SCAN at 500 eV (PAW, Γ point, dipole correction) then relaxed it for up to 12 steps, towards 0.12 eV/Å. Atoms tagged 0 stayed where the potentials put them, and those tagged 2 moved as one body. The undoped stacks' and crystalline oxides' values were calculated beforehand in the DFT code, with the same PAW files. A threshold shift is the vacuum step of a blank, which is the same stack with a layer of HfO₂, less this stack's.", "check_against_measurements": "This method missed its check: for six elements, differences between mean shifts were 0.32 V off, where 0.25 was allowed and predicting no change gives 0.44. That supports a large change's direction, and not its size. The other quantities are unchecked. No measured shift was compared for Mo. No measured shift was compared for W.", "limits": "There is no silicon channel, gate metal or fixed charge, and the layer was put at the interface by hand. The potentials have no explicit long-range electrostatics. PET-MAD's energies favour large dipoles more than r²SCAN's do, so it probably exaggerates differences between layers. The slab's free faces can set its gap. The melt's height is fixed by an assumed volume for each oxide, which the added thickness mostly repeats.", "note": "This is one small glass. Its step scatters from glass to glass by 0.6 to 1.2 V, depending on the layer, so only the mean of many is a prediction. A state's shares are as the DFT code divides it among the atoms, and another division would give other shares.", "zero_of_the_shifts": "The blank only adds HfO₂ to HfO₂, which should shift nothing, yet its vacuum step lies 0.26 ± 0.05 V from that of the stack with no layer, for an unknown cause. So the zero of these shifts is unsure by about that much, and those from the blank were mostly more negative than the measured ones. This layer's mean shift is negative from the blank and positive from the stack with no layer, so the calculation doesn't show which way it moves a threshold.", "threshold_shift_of_all_cells_V": {"mean": -0.197, "standard_error": 0.074, "cells": 125, "mean_from_the_stack_with_no_layer": 0.069}, "r2SCAN": {"vacuum_step_hafnia_less_silica_eV": -0.561, "slab_gap_eV": 2.418, "highest_filled_state_shares": {"O": 0.95, "Si": 0.0, "Hf": 0.05, "W": 0.0, "Mo": 0.0}, "lowest_empty_state_shares": {"O": 0.39, "Si": 0.0, "Hf": 0.01, "W": 0.15, "Mo": 0.45}, "threshold_shift_V": -1.261, "largest_force_left_eV_per_angstrom": 0.103, "dopants": {"Mo": {"effective_coordination_number": 3.88, "oxygen_bond_angstrom": 1.784, "share_of_its_oxygens_on_Si": 0.0, "share_of_its_oxygens_on_Hf": 0.33}, "W": {"effective_coordination_number": 4.01, "oxygen_bond_angstrom": 1.804, "share_of_its_oxygens_on_Si": 0.17, "share_of_its_oxygens_on_Hf": 0.22}}, "Si_O_Si_bridges": 46, "oxygens_on_one_Si": 4, "O_O_bonds": 0}, "structure_from_the_learned_potentials": {"cell_angstrom": [10.5, 10.5, 31.0], "elements": "O O Si O O O O O O Si Si Si Si O O Si O Si O O O Si Si O O Si O O Si O O O O Si O Si Si O O Si O O O O O O O O Si O O O Si O O O O Si Si Si Si O Si Si O O O O O Si O O Hf O O Hf O Hf Hf O O O Hf Hf O O Hf O Hf O Hf O O O Hf O Hf O O O O O Hf O O O O O O O O O O O O O O O O Hf O O Hf Hf O O O Hf O O Hf Hf O O O Hf O O Hf Hf O Hf Hf Hf O O W O O W O O O O O O O O W O O O O O O Mo W W W O O Mo O O O O", "tags": "11001001010010001110111011101010100111100110100101100101011000010011101021212121212121112222221211111221222211121111211111121122221122221221212211111111111111111111111111111111", "positions_angstrom": [[3.092, 2.908, 12.265], [4.357, 8.613, 9.957], [0.344, 5.976, 6.301], [9.718, 9.804, 5.489], [4.386, 1.972, 10.229], [4.152, 6.838, 7.988], [7.251, 0.693, 5.374], [9.606, 4.593, 10.775], [0.529, 8.757, 7.608], [6.951, 9.946, 11.445], [0.458, 9.596, 8.98], [3.5, 6.407, 6.561], [5.665, 5.528, 11.82], [6.832, 5.11, 6.851], [0.654, 3.058, 8.032], [5.507, 4.121, 6.719], [6.89, 10.248, 9.86], [9.54, 8.604, 11.271], [7.883, 5.736, 9.191], [6.113, 8.684, 7.993], [1.931, 2.534, 10.034], [5.327, 3.253, 9.807], [8.54, 5.794, 10.673], [4.323, 5.068, 6.104], [8.412, 7.945, 20.132], [1.828, 9.46, 11.506], [5.3, 4.981, 13.295], [5.189, 3.599, 8.227], [0.596, 2.086, 9.3], [5.562, 2.706, 5.847], [7.278, 5.659, 11.673], [8.28, 10.356, 7.577], [7.437, 0.785, 12.142], [6.818, 10.139, 8.26], [4.544, 0.043, 5.457], [2.99, 1.883, 11.03], [5.168, 3.557, 14.006], [5.517, 9.521, 12.051], [9.608, 9.327, 9.82], [5.759, 1.071, 6.011], [3.595, 9.379, 7.608], [5.017, 6.965, 11.815], [6.773, 2.778, 10.426], [9.48, 6.137, 7.23], [6.088, 3.433, 15.308], [8.721, 3.647, 7.581], [3.735, 7.748, 5.599], [1.682, 9.128, 9.924], [0.486, 8.895, 5.974], [9.934, 2.098, 10.451], [9.526, 7.019, 11.017], [1.92, 6.02, 6.778], [4.563, 8.34, 8.412], [8.372, 3.065, 12.486], [1.916, 9.595, 5.529], [5.001, 4.609, 10.654], [0.292, 7.362, 5.404], [4.459, 8.413, 11.546], [7.033, 2.307, 11.976], [8.717, 0.44, 6.105], [3.476, 9.358, 5.979], [0.119, 4.393, 5.822], [10.071, 3.192, 6.816], [9.696, 3.23, 11.592], [9.642, 1.796, 6.104], [0.574, 0.648, 8.604], [2.983, 8.575, 12.187], [2.392, 0.494, 11.597], [5.733, 2.501, 12.92], [8.234, 5.179, 7.718], [8.081, 8.882, 11.884], [5.866, 0.78, 7.607], [6.622, 5.914, 24.1], [8.369, 5.447, 19.987], [4.873, 7.028, 23.809], [6.652, 6.888, 20.278], [6.621, 4.541, 25.572], [4.862, 4.274, 21.496], [1.375, 3.25, 25.2], [4.906, 5.633, 19.972], [3.124, 4.541, 25.571], [6.678, 0.372, 21.949], [8.374, 8.501, 25.196], [6.473, 1.647, 20.312], [1.376, 9.756, 23.613], [2.949, 0.84, 18.33], [8.35, 4.135, 21.513], [2.43, 9.312, 16.619], [3.122, 5.914, 24.097], [3.123, 9.791, 25.572], [10.123, 0.668, 24.096], [10.123, 4.544, 25.573], [3.123, 2.1, 25.626], [6.623, 7.35, 25.625], [3.321, 6.926, 20.155], [1.375, 4.505, 23.616], [9.995, 6.708, 20.156], [1.467, 4.454, 15.032], [9.47, 6.311, 15.401], [10.265, 6.79, 18.016], [6.363, 1.503, 18.141], [8.371, 4.506, 23.617], [8.374, 3.25, 25.199], [10.112, 5.664, 21.935], [10.123, 2.102, 25.624], [3.122, 7.35, 25.622], [4.873, 1.779, 23.809], [10.123, 7.353, 25.624], [10.258, 1.522, 15.247], [3.732, 7.365, 17.881], [10.114, 1.338, 18.173], [8.372, 9.755, 23.612], [4.792, 0.314, 20.091], [9.863, 0.425, 21.83], [3.18, 0.397, 22.014], [1.664, 2.502, 16.715], [8.373, 7.03, 23.808], [1.456, 5.971, 20.068], [3.964, 5.454, 15.772], [10.294, 1.798, 20.283], [3.186, 5.668, 21.918], [6.574, 3.112, 21.771], [1.526, 9.494, 21.513], [6.623, 0.665, 24.099], [7.602, 10.301, 19.625], [4.812, 2.841, 19.999], [10.122, 9.794, 25.565], [1.374, 8.5, 25.196], [4.873, 9.752, 23.615], [1.375, 1.782, 23.809], [8.365, 9.45, 21.477], [1.438, 4.394, 21.469], [4.874, 4.503, 23.614], [6.624, 2.1, 25.625], [6.624, 9.791, 25.571], [4.874, 8.498, 25.198], [8.358, 2.504, 20.099], [8.373, 1.781, 23.808], [3.123, 0.665, 24.1], [3.116, 1.701, 20.377], [1.373, 7.03, 23.807], [4.922, 9.456, 21.558], [10.122, 5.916, 24.1], [4.874, 3.249, 25.198], [3.151, 8.285, 21.739], [1.362, 0.509, 20.269], [0.188, 5.928, 16.518], [3.592, 3.329, 14.537], [0.344, 9.137, 12.125], [3.38, 7.108, 16.121], [0.443, 3.295, 12.647], [10.164, 4.184, 16.978], [6.63, 5.631, 21.941], [2.117, 5.027, 17.504], [3.095, 3.157, 21.821], [5.013, 8.148, 20.001], [6.676, 4.375, 18.066], [1.447, 3.008, 19.907], [6.41, 3.003, 17.108], [4.37, 3.114, 17.194], [6.66, 8.312, 21.828], [10.203, 3.202, 21.736], [6.91, 7.884, 18.186], [2.337, 8.791, 19.432], [8.168, 2.585, 16.592], [10.014, 2.32, 16.705], [1.997, 4.01, 13.315], [2.857, 3.791, 16.478], [6.827, 9.63, 18.007], [1.557, 7.0, 15.716], [10.408, 8.369, 21.352], [3.276, 9.658, 18.061], [7.848, 9.985, 16.699], [5.055, 9.77, 17.437], [4.323, 8.083, 15.092], [2.219, 5.52, 12.598]]}, "structure_after_r2SCAN": {"cell_angstrom": [10.5, 10.5, 31.0], "elements": "O O Si O O O O O O Si Si Si Si O O Si O Si O O O Si Si O O Si O O Si O O O O Si O Si Si O O Si O O O O O O O O Si O O O Si O O O O Si Si Si Si O Si Si O O O O O Si O O Hf O O Hf O Hf Hf O O O Hf Hf O O Hf O Hf O Hf O O O Hf O Hf O O O O O Hf O O O O O O O O O O O O O O O O Hf O O Hf Hf O O O Hf O O Hf Hf O O O Hf O O Hf Hf O Hf Hf Hf O O W O O W O O O O O O O O W O O O O O O Mo W W W O O Mo O O O O", "tags": "11001001010010001110111011101010100111100110100101100101011000010011101021212121212121112222221211111221222211121111211111121122221122221221212211111111111111111111111111111111", "positions_angstrom": [[3.113, 2.808, 12.377], [4.37, 8.609, 9.958], [0.344, 5.976, 6.301], [9.718, 9.804, 5.489], [4.513, 2.001, 10.32], [4.152, 6.838, 7.988], [7.251, 0.693, 5.374], [9.681, 4.608, 10.735], [0.529, 8.757, 7.608], [6.974, 9.974, 11.443], [0.458, 9.596, 8.98], [3.5, 6.407, 6.561], [5.774, 5.568, 11.856], [6.832, 5.11, 6.851], [0.654, 3.058, 8.032], [5.507, 4.121, 6.719], [6.897, 10.261, 9.856], [9.565, 8.628, 11.271], [7.913, 5.745, 9.192], [6.113, 8.684, 7.993], [2.103, 2.515, 9.95], [5.406, 3.288, 9.826], [8.618, 5.812, 10.654], [4.323, 5.068, 6.104], [8.867, 8.278, 20.452], [1.86, 9.458, 11.489], [5.511, 5.056, 13.363], [5.189, 3.599, 8.227], [0.707, 2.087, 9.304], [5.562, 2.706, 5.847], [7.381, 5.692, 11.677], [8.28, 10.356, 7.577], [7.495, 0.815, 12.113], [6.818, 10.139, 8.26], [4.544, 0.043, 5.457], [3.078, 1.885, 11.053], [5.431, 3.633, 14.093], [5.533, 9.56, 12.044], [9.608, 9.343, 9.817], [5.759, 1.071, 6.011], [3.595, 9.379, 7.608], [5.102, 6.998, 11.828], [6.882, 2.838, 10.408], [9.48, 6.137, 7.23], [6.397, 3.451, 15.359], [8.721, 3.647, 7.581], [3.735, 7.748, 5.599], [1.683, 9.108, 9.914], [0.486, 8.895, 5.974], [10.156, 2.13, 10.558], [9.592, 7.044, 11.002], [1.92, 6.02, 6.778], [4.563, 8.34, 8.412], [8.508, 3.076, 12.484], [1.916, 9.595, 5.529], [5.092, 4.635, 10.7], [0.292, 7.362, 5.404], [4.495, 8.426, 11.547], [7.156, 2.355, 11.959], [8.717, 0.44, 6.105], [3.476, 9.358, 5.979], [0.119, 4.393, 5.822], [10.071, 3.192, 6.816], [9.852, 3.304, 11.638], [9.642, 1.796, 6.104], [0.574, 0.648, 8.604], [3.011, 8.564, 12.177], [2.455, 0.477, 11.539], [5.89, 2.599, 12.936], [8.234, 5.179, 7.718], [8.098, 8.896, 11.871], [5.866, 0.78, 7.607], [7.086, 6.236, 24.413], [8.802, 5.767, 20.304], [5.337, 7.349, 24.122], [7.104, 7.217, 20.603], [7.084, 4.863, 25.885], [5.32, 4.595, 21.809], [1.838, 3.572, 25.513], [5.374, 5.963, 20.292], [3.588, 4.863, 25.884], [7.137, 0.706, 22.244], [8.837, 8.822, 25.509], [6.925, 1.984, 20.592], [1.84, 10.078, 23.926], [3.364, 1.12, 18.624], [8.796, 4.455, 21.829], [2.713, 9.568, 16.961], [3.586, 6.236, 24.411], [3.586, 10.113, 25.885], [10.587, 0.989, 24.409], [10.587, 4.866, 25.886], [3.587, 2.422, 25.94], [7.087, 7.672, 25.938], [3.771, 7.242, 20.471], [1.838, 4.827, 23.929], [10.444, 7.03, 20.486], [1.755, 4.576, 15.13], [9.735, 6.46, 15.755], [10.624, 6.968, 18.332], [6.733, 1.836, 18.392], [8.835, 4.827, 23.93], [8.837, 3.572, 25.513], [10.561, 5.983, 22.239], [10.587, 2.424, 25.937], [3.586, 7.672, 25.936], [5.337, 2.101, 24.123], [10.587, 7.675, 25.937], [10.64, 1.537, 15.575], [4.034, 7.551, 18.17], [10.496, 1.558, 18.479], [8.835, 10.077, 23.925], [5.254, 0.647, 20.381], [10.3, 0.752, 22.13], [3.654, 0.716, 22.314], [2.02, 2.677, 16.892], [8.836, 7.352, 24.122], [1.911, 6.285, 20.372], [4.275, 5.637, 15.904], [10.743, 2.123, 20.6], [3.647, 5.984, 22.222], [7.027, 3.426, 22.072], [1.99, 9.814, 21.832], [7.086, 0.986, 24.412], [7.992, 10.61, 19.912], [5.264, 3.181, 20.292], [10.586, 10.115, 25.879], [1.838, 8.822, 25.509], [5.336, 10.074, 23.928], [1.838, 2.104, 24.122], [8.803, 9.782, 21.793], [1.896, 4.71, 21.776], [5.338, 4.825, 23.927], [7.088, 2.422, 25.939], [7.087, 10.113, 25.884], [5.337, 8.82, 25.511], [8.81, 2.833, 20.388], [8.836, 2.103, 24.121], [3.586, 0.986, 24.413], [3.575, 2.023, 20.672], [1.836, 7.352, 24.12], [5.37, 9.791, 21.86], [10.586, 6.238, 24.413], [5.338, 3.571, 25.511], [3.613, 8.604, 22.056], [1.816, 0.842, 20.598], [0.495, 6.104, 16.831], [3.857, 3.447, 14.626], [0.369, 9.177, 12.115], [3.653, 7.248, 16.42], [0.548, 3.52, 12.74], [10.541, 4.335, 17.233], [7.092, 5.946, 22.259], [2.46, 5.212, 17.621], [3.55, 3.471, 22.123], [5.455, 8.488, 20.285], [7.046, 4.65, 18.05], [1.892, 3.334, 20.208], [6.807, 3.204, 17.207], [4.72, 3.338, 17.306], [7.101, 8.639, 22.138], [10.657, 3.521, 22.048], [7.347, 8.151, 18.506], [2.755, 9.099, 19.771], [8.559, 2.765, 16.745], [10.413, 2.453, 16.966], [2.183, 4.058, 13.418], [3.205, 3.966, 16.585], [7.176, 9.889, 18.343], [1.834, 7.191, 15.991], [10.876, 8.692, 21.662], [3.628, 9.927, 18.347], [8.173, 10.27, 17.023], [5.407, 9.991, 17.728], [4.529, 8.289, 15.405], [2.515, 5.514, 12.64]]}, "run_times": ["melt and quench of 2 cells with the learned potential PET-MAD, 64 runs (176 atoms): 2,081 to 5,469 s each on 4 vCPUs (AMD EPYC, Intel Xeon).", "r²SCAN relaxation, 127 runs (176 atoms): 154 to 815 s each on 16 vCPUs (AMD EPYC, Intel Xeon).", "HSE06 single point, 4 runs (176 atoms): 682 to 804 s each on 16 vCPUs (AMD EPYC, Intel Xeon)."]}